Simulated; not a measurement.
{"formula": "Ba2CaAl2P4", "space_group": "C2/m", "property": "point defect", "of": {"defect": "V on Al's site"}, "method": {"name": "HSE06 supercell at one k-point, with the atoms held where r²SCAN+rVV10 left them after a search in PBEsol, and corrected for its size", "program": "VASP 6.6.1, with our DFT code for the band gap and the permittivities, and pydefect 0.10.1 for the correction", "known_error": "Twelve levels of V to Ni in five semiconductors, none an oxide or halide, lay 0.2 eV too near the valence band on average and up to 0.75."}, "notes": ["Charges from +2 to −4 were calculated, in a supercell of 54 atoms whose images lie 10.7 Å apart. There, at one mean-value k-point, away from Γ, VASP relaxed 38 defect structures with PBEsol, and then, with r²SCAN+rVV10, the best at each charge that the defect held. A relaxation stops, often at its first step in the second functional, once it is predicted to gain under 4 meV more in the first or 8 meV in the second, and that gain is counted. One that runs out of steps may have up to 50 meV left. The size correction (after Kumagai and Oba) uses a static permittivity of 14.5 to 17.1 by axis.", "VASP then ran HSE06 on four of the defect's structures and on the perfect cell, with the atoms held. Those are the states that were stable in r²SCAN or might become so, with any other spin that lay lowest in PBEsol but that neither of the two could hold, and the hybrid hasn't tested any other charge. The valence-band top is the perfect cell's highest level, moved by r²SCAN's step from its k-point to the true top, and the gap of 1.0 eV is HSE06's by our DFT code.", "Where V has a partly filled d or f shell, its levels are less sure, since its structures and spins come from semilocal functionals, and a hybrid too can misplace such a shell.", "Only the nearest neighbours are listed, so longer bonds may be left out."], "caution": "Some of these results are doubtful; see the notes after them.", "values": {"host_band_gap_eV": 1.01, "stable_charges": [1, 0, -1], "transition_levels": [{"charges": "+1/0", "above_valence_band_eV": 0.14, "below_conduction_band_eV": 0.87}, {"charges": "0/-1", "above_valence_band_eV": 0.99, "below_conduction_band_eV": 0.02}]}, "structure": {"cell": {"a": 15.568, "b": 4.015, "c": 7.581, "beta": 109.69}, "sites": [["Ba", "4i", 0.1233, 0, 0.5421], ["Ca", "2a", 0, 0, 0], ["Al", "4i", 0.329, 0, 0.0229], ["P", "4i", 0.2109, 0, 0.1747], ["P", "4i", 0.4723, 0, 0.2469]], "relaxed_in": "r²SCAN+rVV10", "starting_structure": "a calculated one from the Alexandria database"}, "ground_state": {"method": "r²SCAN+rVV10", "program": "our DFT code", "energy_above_hull_meV_per_atom": 6, "magnetic_order": "none"}, "notes_on_the_results": {"notes": ["As the Fermi level rises through the gap, the defect's charge goes from +1 to 0, then −1. (+1/0) lies 0.14 eV above the valence-band top and 0.87 eV below the conduction-band bottom. (0/−1) lies 0.99 eV above the valence-band top and 0.02 eV below the conduction-band bottom.", "Counting from the valence-band top, the study from r²SCAN+rVV10's energies, in the same gap, has (+2/+1) at 0.00 eV; (+1/0) at 0.36 eV.", "At a charge of +1, with one unpaired electron and 82% of the atoms' spin on one V, it has 4 P at 2.21 to 2.43 Å, where Al had 4 P at 2.30 to 2.48 Å. At a charge of 0, with two unpaired electrons and 91% of the atoms' spin on one V, it has 4 P at 2.29 to 2.49 Å, where Al had 4 P at 2.30 to 2.48 Å. At a charge of −1, with three unpaired electrons and 91% of the atoms' spin on one V, it has 4 P at 2.32 to 2.54 Å, where Al had 4 P at 2.30 to 2.48 Å.", "The level (0/−1) lies so near the conduction-band bottom that the charge −1 may not be stable.", "The remaining notes are on the crystal's structure and ground state.", "At its size, the gap in r²SCAN+rVV10 is typically 20 to 40% too narrow, by our tests, and can be under half the real one."]}, "run_times": {"this_property": ["Our DFT code, r²SCAN single point, 2 runs (9 atoms): 9 s (48 k-points) and 17 s (200 k-points) on 4 vCPUs (AMD EPYC).", "Our DFT code, r²SCAN single point with band energies (9 atoms, 108 k-points, bands at 179 k-points): 9 s on 16 vCPUs (AMD EPYC).", "Our DFT code, r²SCAN single point with band energies, 2 runs (9 atoms, 108 k-points): 12 s (bands at 37 k-points) and 20 s (bands at 32 k-points) on 4 vCPUs (AMD EPYC).", "Our DFT code, HSE06 single point with band energies (9 atoms, 80 k-points, bands at 3 k-points): 2.0 min on 16 vCPUs (AMD EPYC).", "Our DFT code, r²SCAN single point with band energies (9 atoms, 96 k-points, bands at 4 k-points): 12 s on 4 vCPUs (AMD EPYC).", "Our DFT code, r²SCAN DFPT Γ-point phonons, permittivity and Born charges with their ground state (9 atoms, 200 k-points, 945-point k-mesh for the density and further k-points of its own for the field's response): 1.7 min on 16 vCPUs (AMD EPYC).", "pydefect, finite-size charge corrections, 40 runs: 2 to 3 s each on 4 vCPUs, summing to 89 s.", "Its runs, timed or not, include those on the perfect crystal, and the semilocal search for the defect's structures."]}}